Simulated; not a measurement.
{"formula": "As2Se2S", "space_group": "C2/m", "property": "point defect", "of": {"defect": "Sm on As's site", "site": ["As", "4i", 0.2938, 0, 0.8689]}, "method": {"name": "HSE06 supercell at one k-point, with the atoms held where r²SCAN+rVV10 left them after a search in PBEsol, and corrected for its size, with the 4f electrons of Sm held in the core, as many as Sm³⁺ has", "program": "VASP 6.6.1, with our DFT code for the band gap and the permittivities, and pydefect 0.10.1 for the correction", "known_error": "This sort of defect wasn't checked systematically, but donors' levels deeper than 0.1 eV were 0.3 eV from measured ones on average, and anion vacancies' 0.5 eV; any level at which the 4f shell of Sm gains or loses an electron is missing, and so is any charge that needs one."}, "notes": ["Charges from +2 to −2 were calculated, in a supercell of 50 atoms whose images lie 9.5 Å apart. There, at one mean-value k-point, away from Γ, VASP relaxed 19 defect structures with PBEsol, and then, with r²SCAN+rVV10, the best at each charge that the defect held. A relaxation stops, often at its first step in the second functional, once it is predicted to gain under 4 meV more in the first or 8 meV in the second, and that gain is counted. One that runs out of steps may have up to 50 meV left. The size correction (after Kumagai and Oba) uses a static permittivity of 11 to 180 by axis. Of two sites it is on the one that is lowest at a charge of 0, by 0.17 eV in PBEsol. Its other charges were started only there, and on another site its levels may differ.", "The 4f electrons of Sm are held in the core, so any band edge, level or trapping that they would bring is left out.", "An electron that might trap itself beside it wasn't sought. Only the nearest neighbours are listed, so longer bonds may be left out."], "caution": "Some of these results are doubtful; see the notes after them.", "structure": {"cell": {"a": 13.73, "b": 3.672, "c": 9.455, "beta": 95.85}, "sites": [["As", "4i", 0.1076, 0, 0.4223], ["As", "4i", 0.2938, 0, 0.8689], ["Se", "4i", 0.2672, 0, 0.3302], ["Se", "4i", 0.4758, 0, 0.7204], ["S", "4i", 0.1431, 0, 0.9568]], "relaxed_in": "r²SCAN+rVV10", "starting_structure": "a calculated one, made by putting other elements into a structure from the Materials Project or the Crystallography Open Database and relaxing it with the learned potential PET-OMat"}, "values": {"host_band_gap_eV": 1.11, "stable_charges": null, "transition_levels": [{"charges": "0/-2", "above_valence_band_eV": null, "below_conduction_band_eV": null}]}, "ground_state": {"method": "r²SCAN+rVV10", "program": "our DFT code", "energy_above_hull_meV_per_atom": 36, "magnetic_order": "none"}, "notes_on_the_results": {"notes": ["VASP then ran HSE06 on two of the defect's structures and on the perfect cell, with the atoms held. Those are the states that were stable in r²SCAN or might become so, and the hybrid hasn't tested any other charge. The valence-band top is the perfect cell's highest level, moved by r²SCAN's step from its k-point to the true top, and the gap of 1.1 eV is HSE06's by our DFT code.", "As the Fermi level rises through the gap, the defect's charge seems to go from 0 to −2. (0/−2) isn't settled: at a charge of −1, its hole might trap itself in so polar a crystal, and no distortion that would trap it was calculated. Whatever that state's energy, the charges 0 and −2 cross 0.90 eV above the valence-band top and 0.20 eV below the conduction-band bottom. The charge of 0 may not be stable at all, since the state at a charge of −1 may lie lower. No positive state was found to be stable in the gap.", "Counting from the valence-band top, the study from r²SCAN+rVV10's energies, in the same gap, has (0/−2) unsettled at 0.81 eV.", "At a charge of 0, it has 3 S at 2.73 Å and 3 Se at 2.90 Å, where As had 3 S at 2.31 to 2.56 Å and 3 Se at 2.70 to 2.99 Å, and lies 0.3 Å off the site. At a charge of −2, it has 3 S at 2.75 to 2.80 Å and 3 Se at 2.82 to 2.91 Å, where As had 3 S at 2.31 to 2.56 Å and 3 Se at 2.70 to 2.99 Å, and lies 0.4 Å off the site, and one As atom has moved 0.7 Å away from the defect's site.", "The remaining notes are on the crystal's structure and ground state.", "Another structure of this formula, one from our own calculations in space group P1, whose strongest bonds, judged by their lengths, form layers, lies 34 meV per atom below the crystal.", "At its size, the gap in r²SCAN+rVV10 is typically 20 to 40% too narrow, by our tests, and can be under half the real one."]}, "run_times": {"this_property": ["Our DFT code, r²SCAN single point, 2 runs (10 atoms): 9 s (40 k-points) and 16 s (160 k-points) on 4 vCPUs (AMD EPYC).", "Our DFT code, r²SCAN single point with band energies (10 atoms, 108 k-points, bands at 159 k-points): 14 s on 16 vCPUs (AMD EPYC).", "Our DFT code, r²SCAN single point with band energies, 4 runs (10 atoms): from 14 s (108 k-points, bands at 20 k-points) to 19 s (96 k-points, bands at 4 k-points) on 4 vCPUs (AMD EPYC), summing to 66 s.", "Our DFT code, HSE06 single point with band energies (10 atoms, 81 k-points, bands at 10 k-points): 3.9 min on 16 vCPUs (AMD EPYC).", "Our DFT code, r²SCAN DFPT Γ-point phonons, permittivity and Born charges with their ground state (10 atoms, 108 k-points, 525-point k-mesh for the density and further k-points of its own for the field's response): 4.3 min on 16 vCPUs (AMD EPYC).", "Our DFT code, r²SCAN DFPT Γ-point phonons with their ground state (10 atoms, 432 k-points): 2.0 min on 16 vCPUs (AMD EPYC).", "pydefect, finite-size charge corrections, 18 runs: 3 to 4 s each on 4 vCPUs, summing to 63 s.", "Its runs, timed or not, include those on the perfect crystal, and the semilocal search for the defect's structures."]}}